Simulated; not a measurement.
{"formula": "LaPN2", "space_group": "C2/c", "property": "band gap under pressure", "method": {"name": "r²SCAN, from cells of slightly less and more volume with the shape and atoms relaxed, at 0 K", "program": "dft", "known_error": "In our tests of r²SCAN on nine mostly stiff crystals without moments, the gap's dE/d ln V was on average 1.0 eV from the measured one and its dE/dP 7 meV per GPa, though a soft crystal's error per GPa can be many times that."}, "caution": "Some of these results are doubtful; see the notes after them.", "values": {"gap_slope_with_pressure_meV_per_GPa": -33.3, "gap_slope_with_log_volume_eV": 2.62, "least_direct_gap_slope_with_log_volume_eV": 0.64, "hydrostatic_bulk_modulus_GPa": 78.6}, "structure": {"cell": {"a": 7.014, "b": 6.366, "c": 6.986, "beta": 116.06}, "sites": [["La", "4e", 0, 0.1502, 0.25], ["P", "4e", 0, 0.656, 0.25], ["N", "8f", 0.1208, 0.2094, 0.6435]], "relaxed_in": "r²SCAN", "starting_structure": "a calculated one from the Open Quantum Materials Database"}, "ground_state": {"method": "r²SCAN", "program": "dft", "energy_above_hull_meV_per_atom": 203, "band_gap_eV": 1.08, "magnetic_order": "none"}, "notes_on_the_results": {"notes": ["With 2% less and more volume (steps of 0.02 in ln V), and the shape and atoms relaxed, the pressure changes by +1.62 and −1.52 GPa, which is a bulk modulus of 78.6 GPa. Each 1% of volume changes a by 0.24%, b by 0.35% and c by 0.20%, and the angles too.", "The r²SCAN gap changes by −54 meV when squeezed and by +51 meV when stretched, so dE/d ln V is 2.62 eV and dE/dP is −33.3 meV per GPa.", "The least direct gap changes by −13 meV when squeezed and by +13 meV when stretched, so its dE/d ln V is 0.64 eV and its dE/dP is −8.2 meV per GPa.", "A slope of under 1 eV in the volume is within the method's error, so even its sign is unsure.", "The remaining notes are on the crystal's structure and ground state.", "At its size, the gap in r²SCAN is typically 20 to 40% too narrow, by our tests, and can be under half the real one."]}, "run_times": {"this_property": ["r²SCAN relaxation in a fixed cell, 9 runs (8 atoms, 300 k-points): from 8 s (2 steps) to 13 s (4 steps) on 16 vCPUs (AMD EPYC), summing to 95 s.", "r²SCAN single point with band energies, 3 runs (8 atoms): from 11 s (75 k-points, bands at 46 k-points) to 12 s (75 k-points, bands at 52 k-points) on 4 vCPUs (AMD EPYC), summing to 35 s.", "Together these used 28 vCPU-minutes."]}}